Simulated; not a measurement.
{"formula": "Rh2HfSn", "space_group": "I4/mmm", "property": "Bader charges", "method": {"name": "r²SCAN, with Bader's analysis of the density", "program": "our DFT code", "known_error": "In our tests on over 100 crystals, our DFT code's and VASP's mean charges of an element differed by 0.01 e in the median, and by about 0.3 e at most, in perchlorates, where our DFT code's match a calculation with all the electrons."}, "notes": ["A Bader charge is not an oxidation state: in a salt it's usually smaller, and in an alloy it also counts how the atoms share the space.", "Our own script averages the atoms' charges, and gives any maximum of the density on a bond between two like atoms of a non-metal or metalloid to those atoms.", "Electrons between the atoms, as in an electride, count as an atom's unless the density has a maximum there.", "The values leave out spin–orbit coupling."], "values": {"mean_charges_e": {"Rh": -0.98, "Hf": 1.69, "Sn": 0.28}, "mean_basin_volumes_Å3": {"Rh": 18.5, "Hf": 12.7, "Sn": 17.1}}, "structure": {"cell": {"a": 4.247, "c": 7.399}, "sites": [["Rh", "4d", 0, 0.5, 0.25], ["Hf", "2a", 0, 0, 0], ["Sn", "2b", 0, 0, 0.5]], "relaxed_in": "r²SCAN", "starting_structure": "a calculated one from the Open Quantum Materials Database"}, "ground_state": {"method": "r²SCAN", "program": "our DFT code", "energy_above_hull_meV_per_atom": 3, "magnetic_order": "none"}, "run_times": {"this_property": ["Our DFT code, r²SCAN single point with Bader charges (4 atoms, 3,456 k-points): 25 s on 4 vCPUs (AMD EPYC)."]}}